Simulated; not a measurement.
{"formula": "ZnBr2", "space_group": "I4_1/acd", "property": "a calculation that gave no result", "of": "relaxed structure and ground state", "method": {"name": "r²SCAN", "program": "ABINIT 10.8.3", "in_general": "The crystal is relaxed with density functional theory in ABINIT, a plane-wave PAW code, using r²SCAN, a meta-GGA functional, with spin. DFT starts from a learned potential's guess (PET-MAD or PET-OMat) where that lies near the starting structure, and from the starting structure too where the guess goes far. A few collinear magnetic orders are tried wherever a moment survives, and the relaxation keeps the starting symmetry unless such an order lowers it. All this is at 0 K, for perfectly ordered crystals, without zero-point energy, spin–orbit coupling, a Hubbard U or long-range dispersion forces. ABINIT's PAW files are the JTH set, which was made with PBE."}, "notes": ["Its times may leave out other runs that it had begun."], "structure": {"relaxed_in": null, "starting_structure": "a measured one from the Crystallography Open Database", "before_relaxation": {"space_group": "I4_1/acd", "origin_choice": 2, "cell": {"a": 11.389, "c": 21.773}, "sites": [["Zn", "32g", 0.1112, 0.1243, 0.3123], ["Br", "16d", 0, 0.25, 0.0043], ["Br", "16e", 0.2366, 0, 0.25], ["Br", "32g", 0.0135, 0.0028, 0.8754]]}}, "notes_on_the_results": {"notes": ["Our own script stopped ABINIT's run of band energies, because its log had been silent for 30 minutes. But ABINIT logs only the first k-point of such a run, so it was probably still working. That is listed as an error, though the stop was ours."]}, "run_times": {"this_calculation": ["The learned potential PET-MAD, first guess at the structure, which DFT may not use (48 atoms): 23 s on 4 vCPUs (AMD EPYC).", "ABINIT, r²SCAN single point, 3 runs (48 atoms): from 38 min (16 k-points) to 45 min (9 k-points, spin-polarised, light settings) on 16 vCPUs, summing to 2.1 h.", "The learned potential PET-OMat, finite-difference Hessian to precondition DFT's relaxation, 2 runs (48 atoms): 11 to 13 s each on 4 vCPUs (AMD EPYC).", "ABINIT, r²SCAN relaxation, 2 runs (48 atoms): 99 min (4 k-points, 5 steps) and 1.7 h (9 k-points, 4 steps) on 16 vCPUs.", "ABINIT, r²SCAN single point with band energies, unfinished, 2 runs (48 atoms): 64 min (2×2×2 k-mesh) and 65 min (16 k-points) on 16 vCPUs.", "Together these used 121 vCPU-hours."]}}